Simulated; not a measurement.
{"formula": "GaAlSe3", "space_group": "Cc", "property": "surface energy and band edges", "of": {"face": "(1 0 0)", "terminations": ["Se, with half a plane of Se at 0.12 Å and Ga at 0.82 Å beneath it as cut", "half a plane of Se, with Al at 2.32 Å beneath it as cut"]}, "method": {"name": "r²SCAN+rVV10 on a slab", "program": "dft"}, "notes": ["The cut isn't flat, but goes round some atoms.", "The cut breaks 5.1 Ga–Se (2.34 to 2.46 Å) bonds per nm², for the two new faces together.", "The slab's two sides differ, so its energy and stress are their means, and any pair of numbers is in the order of the terminations.", "The slab is bare and stoichiometric. A learned potential (PET-OMat) chose its cut.", "The remaining notes are on the crystal's structure and ground state.", "The gap in r²SCAN+rVV10 is typically 20 to 30% too narrow, by our tests."], "caution": "Some of these results are doubtful; see the notes after them.", "structure": {"cell": {"a": 6.671, "b": 11.716, "c": 6.65, "beta": 108.49}, "sites": [["Ga", "4a", 0, 0.2474, 0], ["Al", "4a", 0.0306, 0.4149, 0.5039], ["Se", "4a", 0.3705, 0.0779, 0.6206], ["Se", "4a", 0.3886, 0.2572, 0.1124], ["Se", "4a", 0.3965, 0.4163, 0.6419]], "relaxed_in": "r²SCAN+rVV10", "starting_structure": "a calculated one, made by putting other elements into a structure from the Materials Project or the Crystallography Open Database and relaxing it with the learned potential PET-OMat", "slab": {"atoms": 60, "thickness_A": 19.0, "surface_cell": {"a": 6.65, "b": 11.72, "gamma": 90.0}}}, "values": {"mean_surface_energy_J_per_m2": null, "ionisation_energy_eV": null, "electron_affinity_eV": null}, "ground_state": {"method": "r²SCAN+rVV10", "program": "dft", "energy_above_hull_meV_per_atom": 5, "magnetic_order": "none"}, "notes_on_the_results": {"notes": ["As cut, the slab has an electric field inside, from a polar cut or from charge that passes between its sides, and it wasn't relaxed. Another termination of this face needn't have one. Such a field tilts a slab's levels, and makes its energy depend on its thickness. So its figures are unreliable, and none is given as a value."], "on_the_method": {"known_error": "None applies, since it gives no value."}}, "run_times": {"this_property": ["The learned potential PET-OMat, first guess at the structure, which DFT may not use (10 atoms): 8 s on 4 vCPUs (Intel Xeon).", "The learned potential PET-OMat, screening and relaxations of candidate slabs, 4 runs (at most 128 atoms): from 44 s (1 face) to 6.3 min (15 faces) on 16 vCPUs (AMD EPYC), summing to 14 min.", "r²SCAN+rVV10 single point, 20 runs: from 15 s (40 atoms, 12 k-points, cell with vacuum) to 5.2 min (80 atoms, 45 k-points, cell with vacuum) on 16 vCPUs (AMD EPYC), summing to 27 min.", "r²SCAN+rVV10 single point, 6 runs: from 14 s (10 atoms, 64 k-points) to 28 s (30 atoms, 4 k-points, cell with vacuum) on 4 vCPUs (AMD EPYC), summing to 2.0 min.", "r²SCAN+rVV10 relaxation in a fixed cell, 7 runs (cell with vacuum): from 29 s (30 atoms, 9 k-points, 5 steps) to 2.4 min (40 atoms, 36 k-points, 6 steps) on 16 vCPUs (AMD EPYC), summing to 7.1 min.", "r²SCAN+rVV10 single point with band energies, 3 runs (40 atoms, bands at 20 k-points, cell with vacuum): from 53 s (12 k-points) to 2.1 min (81 k-points) on 16 vCPUs (AMD EPYC), summing to 4.3 min.", "r²SCAN+rVV10 single point with band energies, 2 runs (10 atoms, bands at 1 k-point): 10 s (30 k-points) and 11 s (36 k-points) on 4 vCPUs (AMD EPYC).", "HSE06 single point with band energies (10 atoms, 36 k-points, bands at 2 k-points): 21 s on 16 vCPUs (AMD EPYC).", "HSE06 single point, 3 runs (30 atoms, cell with vacuum): from 36 s (4 k-points) to 2.6 min (12 k-points) on 16 vCPUs (AMD EPYC), summing to 3.8 min.", "Together these used 15 vCPU-hours.", "These runs were for 7 cuts of its faces together."]}}